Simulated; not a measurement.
{"formula": "Cs3AlGe2O7", "space_group": "C2/c", "property": "surface energy and band edges", "of": {"face": "(0 6 1)", "termination": "half a plane of O, with AlO (out of CsAlGe2O2) at 0.38 Å, Cs at 0.81 Å, CsGe2O (out of CsAlGe2O2) at 1.01 Å, half a plane of O at 1.28 Å and CsO at 1.47 Å beneath it as cut"}, "method": {"name": "r²SCAN on a slab, with HSE06 for the band edges that are marked so", "program": "dft", "known_error": "In our tests on ten faces, ionisation energies were on average 0.4 eV off in HSE06 and 0.8 in r²SCAN, and up to 1.1 and 1.7 too low (MgO), and seven faces' affinities 0.3 and 0.4 eV off on average, and up to 0.9 and 1.2; the surface energy is untested."}, "notes": ["The band edges are the crystal's own, and leave out the face's states in the gap.", "The cut isn't flat, but goes round some atoms.", "The cut breaks 21.3 Cs–O (2.92 to 3.57 Å) and 1.0 Al–O (1.76 Å) bonds per nm², for the two new faces together.", "The slab is bare and stoichiometric. A learned potential (PET-OMat) chose its cut and starting positions, from which r²SCAN relaxed it, with its middle held. A reconstruction may have been missed.", "The remaining notes are on the crystal's structure and ground state.", "The gap in r²SCAN is typically 20 to 30% too narrow, by our tests."], "caution": "Some of these results are doubtful; see the notes after them.", "values": {"surface_energy_J_per_m2": 0.4, "ionisation_energy_eV": 5.59, "electron_affinity_eV": 1.3, "ionisation_energy_hse06_eV": 6.38, "electron_affinity_hse06_eV": 1.09, "gap_at_face_eV": 3.37, "filled_surface_states_above_valence_top_eV": 0.74, "empty_surface_states_below_conduction_bottom_eV": 0.17, "tensile_surface_stress_averaged_over_directions_N_per_m": 0.1, "outer_atoms_move_out_from_slab_middle_A": {"O": 0.0}}, "structure": {"cell": {"a": 9.684, "b": 17.272, "c": 7.657, "beta": 126.72}, "sites": [["Cs", "4e", 0, 0.0125, 0.25], ["Cs", "8f", 0.2112, 0.1956, 0.7307], ["Al", "4e", 0, 0.4415, 0.25], ["Ge", "8f", 0.1618, 0.4009, 0.7388], ["O", "4e", 0, 0.6444, 0.25], ["O", "8f", 0.1005, 0.3788, 0.476], ["O", "8f", 0.1403, 0.1361, 0.0607], ["O", "8f", 0.158, 0.4979, 0.2661]], "relaxed_in": "r²SCAN", "starting_structure": "a measured one from the Crystallography Open Database", "slab": {"atoms": 156, "thickness_A": 15.6, "surface_cell": {"a": 9.68, "b": 20.35, "gamma": 87.8}}}, "ground_state": {"method": "r²SCAN", "program": "dft", "energy_above_hull_meV_per_atom": 0, "magnetic_order": "none"}, "notes_on_the_results": {"notes": ["Relaxing forms new Al–O bonds of 1.93 Å in place of severed ones.", "It moves Al atoms by up to 1.1 Å, so the values are of a face that has rearranged, and may no longer end as it was cut.", "The lowest of the face's empty states lies only 1.47 eV under the vacuum level, and so may reach well outside the face."]}, "run_times": {"this_property": ["The learned potential PET-OMat, first guess at the structure, which DFT may not use (26 atoms): 12 s on 4 vCPUs (AMD EPYC).", "The learned potential PET-OMat, screening and relaxations of candidate slabs, 3 runs (at most 128 atoms): from 2.5 min (1 face) to 17 min (14 faces) on 16 vCPUs, summing to 23 min.", "r²SCAN relaxation in a fixed cell, 8 runs (cell with vacuum): from 28 s (52 atoms, 9 k-points, 5 steps) to 2.0 min (156 atoms, 2 k-points, 7 steps) on 16 vCPUs (AMD EPYC), summing to 7.0 min.", "r²SCAN single point, 11 runs (cell with vacuum): from 15 s (52 atoms, 4 k-points) to 99 s (156 atoms, 3 k-points) on 16 vCPUs, summing to 6.2 min.", "r²SCAN single point, 4 runs: from 10 s (26 atoms, 3×3×3 k-mesh) to 50 s (52 atoms, 4 k-points, cell with vacuum) on 4 vCPUs (AMD EPYC), summing to 88 s.", "r²SCAN single point with band energies, 4 runs (cell with vacuum): from 42 s (78 atoms, 9 k-points, bands at 20 k-points) to 4.4 min (156 atoms, 3 k-points, bands at 10 k-points) on 16 vCPUs, summing to 7.6 min.", "r²SCAN single point with band energies, 2 runs (26 atoms, bands at 1 k-point): 8 s (12 k-points) and 10 s (20 k-points) on 4 vCPUs (AMD EPYC).", "HSE06 single point with band energies (26 atoms, 12 k-points, bands at 1 k-point): 19 s on 16 vCPUs (AMD EPYC).", "HSE06 single point, 4 runs (cell with vacuum): from 41 s (52 atoms, 4 k-points) to 4.1 min (104 atoms, 2 k-points) on 16 vCPUs (AMD EPYC), summing to 7.5 min.", "Together these used 14 vCPU-hours.", "These runs were for 4 cuts of its faces together."]}}